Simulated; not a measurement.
{"formula": "LaCeO2S", "space_group": "P3m1", "property": "refractive index and optical absorption", "method": {"name": "r²SCAN by independent particles, moved to HSE06's gap, without excitons, local fields, phonons or spin–orbit coupling", "program": "dft", "known_error": "We have no test on magnets, and in our tests on 54 other crystals with direct gaps over 1.2 eV, it missed the refractive index measured below the gap by 3% on average."}, "notes": ["Spin–orbit coupling, which is left out, splits a partly filled f shell, and may change the gap and this spectrum markedly.", "The onsets share the error of HSE06's gap. We have no test on such magnets, and in our tests on 44 magnetic insulators of 3d metals HSE06 missed the measured gap by 0.7 eV on average.", "The remaining notes are on the crystal's structure and ground state.", "r²SCAN leaves the 4f electron of trivalent Ce at the Fermi level, which can make an insulator a metal. A partly filled 4f shell has several states in r²SCAN, and a calculation can end in one that is up to 0.1 eV per atom above the lowest.", "Beside the open 4f shell of trivalent Ce, Eu or Yb, the gap in r²SCAN usually opens at the 4f levels, and was 4 to 8 times too narrow in our tests on five oxides.", "r²SCAN can choose the wrong magnetic order, or give one to a crystal that really has none."], "caution": "Some of these results are doubtful; see the notes after them.", "structure": {"cell": {"a": 4.027, "c": 6.925}, "sites": [["La", "1a", 0, 0, 0], ["Ce", "1b", "1/3", "2/3", 0.4379], ["O", "1a", 0, 0, 0.3489], ["O", "1b", "1/3", "2/3", 0.0928], ["S", "1c", "2/3", "1/3", 0.7149]], "relaxed_in": "r²SCAN", "starting_structure": "a calculated one from the Open Quantum Materials Database"}, "values": {"refractive_index_at_long_wavelengths": 2.12, "electronic_permittivity": 4.49, "refractive_index_at_589_nm": 2.21, "refractive_index_at_589_nm_by_polarisation": {"across c": 2.21, "along c": 2.2}, "birefringence_at_long_wavelengths": 0.005, "birefringence_at_589_nm": 0.015, "abbe_number": 9.7, "onset_of_direct_absorption_at_1_per_μm_eV": 2.75, "onset_above_band_gap_eV": 0.07, "onset_of_direct_absorption_at_10_per_μm_eV": 2.84, "direct_absorption_at_589_nm_per_μm": 0, "efficiency_of_an_ideal_solar_cell_0.5_μm_thick_by_direct_absorption_percent": 7.0}, "ground_state": {"method": "r²SCAN", "program": "dft", "energy_above_hull_meV_per_atom": 1, "magnetic_order": "ferromagnetic", "kind_of_order_is_decided_in_this_method": false}, "notes_on_the_results": {"notes": ["Every transition is moved up by 2.20 eV, which makes the least direct gap 2.75 eV, as in HSE06. The band gap in HSE06 is 2.68 eV, and without phonons nothing is absorbed between the two.", "The transition across r²SCAN's least direct gap, at K, is weak: its Kane energy 2|p|²/m is 0.07 eV, as a mean over polarisations (0.10 across c and 0.00 along c). No transition at that point up to 3.0 eV higher has a mean Kane energy of 1 eV. But absorption is strong just above that gap, so the transition across the least direct gap doesn't describe the edge.", "The polarisations' onsets lie close together: their spread, from where one reaches 1 per μm to where all do, is 0.06 eV.", "Up to 10 eV, the mean ε₂, smoothed by 0.1 eV, has peaks of 1.9 at 2.9 eV, 0.60 at 4.1 eV and 0.26 at 5.0 eV.", "Sunlight (AM1.5G) offers 4.2 mA/cm² above the band gap of 2.68 eV, of which a film 500 nm thick on a mirror, with no reflection at its front, absorbs 3.2 by direct transitions. With only the radiative loss of a perfect absorber with that gap, a film's efficiency would be 7.0%. That is as uncertain as the absorption near the edge.", "The shift exceeds the gap that it corrects, so the strength of the absorption near the edge is uncertain. Where that absorption is strong, the index is uncertain too, even at long wavelengths. In a magnet one shift for all transitions is crude, and those within an ion's own shell, which colour many such crystals, are missing. r²SCAN misplaces the f levels of La and Ce, so the transitions from or to them are unreliable.", "The remaining notes are on the crystal's structure and ground state.", "The magnetic order is undecided, since an order that lay near or below parallel spins in rougher runs has no final run on this structure."]}, "run_times": {"this_property": ["HSE06 single point with band energies (5 atoms, 75 k-points, bands at 8 k-points, spin-polarised): 1.8 min on 16 vCPUs (Intel Xeon).", "r²SCAN single point with independent-particle optics, with its SCF unconverged (5 atoms, 405 k-points, 44 empty bands, spin-polarised): 7.5 min on 4 vCPUs (Intel Xeon).", "r²SCAN single point with independent-particle optics (5 atoms, 405 k-points, 44 empty bands, k·p interpolation between the k-points, spin-polarised): 2.3 min on 16 vCPUs (Intel Xeon).", "r²SCAN single point with independent-particle optics (5 atoms, 405 k-points, 1 k-point for the optics, 32 empty bands, spin-polarised): 18 min on 4 vCPUs (Intel Xeon).", "Together these used 2.8 vCPU-hours."]}}